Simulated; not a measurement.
{"formula": "Ag2NiNpO6", "space_group": "R-3", "property": "magnetic ground state among collinear orders", "method": {"name": "r²SCAN+U (U = 2.4 eV on Ni)", "program": "dft", "known_error": "On oxides and halides with a U in our tests, it told rightly whether a magnet has a net moment or is an antiferromagnet in 158 of 184, missed measured ordered moments by 0.3 μB on average, and gave an order to 10 of 11 that really have none."}, "notes": ["The moments are spins alone, and a site's is that within a sphere whose radius is about 0.4 of its atom's shortest bond.", "The values with spin–orbit coupling rest on a further run, with no atom moved and the spins started along c. All the others leave it out.", "The polarisation is averaged over about 0.1 eV."], "caution": "Some of these results are doubtful; see the notes after them.", "structure": {"cell": {"a": 5.502, "c": 13.882}, "sites": [["Ag", "6c", 0, 0, 0.2509], ["Ni", "3a", 0, 0, 0], ["Np", "3b", 0, 0, 0.5], ["O", "18f", 0.0025, 0.4104, 0.2505]], "relaxed_in": "r²SCAN+U (U = 2.4 eV on Ni)", "starting_structure": "a calculated one from the Alexandria database"}, "values": {"magnetic_order": "ferromagnetic", "kind_of_order_is_decided_in_this_method": true, "net_moment_μB_per_formula_unit": 1.0, "magnetisation_T": 0.096, "site_moments_μB": {"Ag": -0.14, "Ni": 1.59, "Np": 0.26, "O": -0.11}, "spin_polarisation_at_fermi_level_percent": 99, "whole_band_gap_of_the_insulating_spin_eV": 0.99, "with_spin_orbit": {"sizes_of_spin_moments_μB": {"Ni": 1.59, "Np": 0.2}, "net_spin_moment_μB_per_formula_unit": 1.05}, "without_it_on_the_same_k_points": {"sizes_of_spin_moments_μB": {"Ni": 1.59, "Np": 0.26}, "net_spin_moment_μB_per_formula_unit": 1.0}, "list_of_orders": [{"order": "parallel spins", "energy_meV_per_magnetic_atom": 0}, {"order": "spins opposed in 1/3 of the Ni–Ni pairs at 5.50 Å and 1/6 at 5.61 Å", "energy_meV_per_magnetic_atom": 28}, {"order": "spins opposed in 2/3 of the Ni–Ni pairs at 5.50 Å and 2/3 at 5.61 Å", "energy_meV_per_magnetic_atom": 34}, {"order": "spins opposed in 2/3 of the Ni–Ni pairs at 5.50 Å and 1/3 at 5.61 Å", "energy_meV_per_magnetic_atom": 42}]}, "ground_state": {"method": "r²SCAN+U", "program": "dft", "energy_above_hull_meV_per_atom": 98}, "notes_on_the_results": {"notes": ["By their coarse meshes of k-points, the list's energies can be several meV off.", "The pairs that O bridges at over 140° are Ni–O–Np at 3.93 Å (151°).", "This is the lowest state found from 15 collinear starts. The list's distances and energies, per Ni, are from rougher runs with fewer k-points, on the structure relaxed from parallel spins. With the two compared states relaxed and with the full k-points, the best other state of short period (spins opposed in 2/3 of the pairs at 5.50 Å and 2/3 at 5.61 Å) lies 32 meV per Ni higher. An order that turns over less often, as with two layers up and two down, or unevenly, as with one spin in four, lies closer to parallel spins, at +28 meV per Ni with the full k-points, but isn't counted as the best other state. The list leaves out further states, from +51 up.", "The electrons with a U may settle in several states, and this is the lowest that a search found in this cell.", "It is a half-metal, with its gap in the minority spin.", "The crystal comes out as a metal with its U, which suits insulators: a U favours moments, and an order of charges or orbitals that would open a gap can be missed."]}}